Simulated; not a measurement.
{"formula": "Mn2GaAl", "space_group": "P4/mmm", "property": "relaxed structure and formation energy", "method": {"name": "r²SCAN", "program": "dft", "known_error": "On magnetic metals in our tests, it missed measured formation enthalpies by 0.08 eV per atom and volumes by 2% on average. Its competing phases and elements may have used one too. Put on one zero, their energies agreed within 0.13 meV per atom in nine of ten, but about one magnetic run in fifty ended in another state."}, "notes": ["A learned potential took the relaxation's first steps, and DFT finished it. No distortion of lower symmetry was looked for, except any that an order of spins or orbitals brings, so the crystal may be unstable against one.", "The hull is built from a list of measured and predicted phases of these elements, in the same method. Most of those were relaxed by a learned potential and then loosely by DFT, which in a few left the potential's cell as it was.", "In our tests the cohesive energies of 22 transition metals missed by 0.4 eV per atom on average, and a compound carries its elements' errors in proportion.", "The states at the Fermi level are averaged over about 0.1 eV.", "r²SCAN can give a metal moments that are too large, or that the real one lacks, and can choose the wrong order.", "r²SCAN's large moments on Mn made several metals' volumes over 5% too large in our tests."], "caution": "Some of these results are doubtful; see the notes after them.", "values": {"formation_energy_eV_per_atom": -0.284, "energy_above_hull_meV_per_atom": 0, "cohesive_energy_eV_per_atom": 3.51, "band_gap_eV": 0.0, "states_at_fermi_level_per_eV_per_atom": 0.33, "unenhanced_sommerfeld_coefficient_mJ_per_K2_per_mol_of_atoms": 0.79, "density_g_per_cm3": 6.14, "volume_Å3_per_atom": 13.97, "magnetic_order": "antiferromagnetic", "kind_of_order_is_decided_in_this_method": true, "net_moment_μB_per_formula_unit": 0.0, "dimensions_of_bonding": 3, "is_polar": false, "nearest_neighbours_Å": {"Mn–Al": 2.68, "Mn–Ga": 2.68}, "neighbours": {"Mn": "4 Ga at 2.68 Å, 4 Al at 2.68 Å and 4 Mn at 2.77 Å [cuboctahedron]", "Ga": "8 Mn at 2.68 Å and 4 Al at 2.77 Å [cuboctahedron]", "Al": "8 Mn at 2.68 Å and 4 Ga at 2.77 Å [cuboctahedron]"}, "shortest_distances_of_other_pairs_Å": {"Ga–Ga": 3.65, "Al–Al": 3.65}, "lowest_mixture_of_other_formulas": [{"formula": "Mn4GaAl3", "space_group": "Pmmm", "share_of_atoms": 0.571, "formation_energy_eV_per_atom": -0.304, "structure_is_from": "Alexandria"}, {"formula": "Mn6Ga5Al", "space_group": "Cmmm", "share_of_atoms": 0.429, "formation_energy_eV_per_atom": -0.251, "structure_is_from": "Alexandria"}], "energy_above_that_mixture_meV_per_atom": -2}, "structure": {"cell": {"a": 3.915, "c": 3.646}, "sites": [["Mn", "2e", 0, 0.5, 0.5], ["Ga", "1a", 0, 0, 0], ["Al", "1c", 0.5, 0.5, 0]], "relaxed_in": "r²SCAN", "before_relaxation": {"source": "a calculated one from the Alexandria database", "space_group": "P4/mmm", "cell": {"a": 3.836, "c": 3.624}, "sites": [["Mn", "2e", 0, 0.5, 0.5], ["Ga", "1a", 0, 0, 0], ["Al", "1c", 0.5, 0.5, 0]]}}, "notes_on_the_results": {"notes": ["The formation energy is relative to antiferromagnetic δ-Mn (lower in r²SCAN than its usual form), α-Ga and fcc Al.", "Another structure of this formula, one built by analogy with a form of Co₂GaAl, in space group Pmmm, is level with the crystal, and has nearly the same volume.", "Against the structure on which the magnetic orders were first compared, the lowest one's relaxation strains the crystal by up to 2.9%."]}, "run_times": {"relaxation_and_ground_state": ["The learned potential PET-OMat, first guess at the structure, which DFT may not use (4 atoms): 9 s on 4 vCPUs (AMD EPYC).", "r²SCAN single point, 14 runs: from 5 s (4 atoms, 180 k-points, spin-polarised) to 19 s (8 atoms, 810 k-points, spin-polarised) on 4 vCPUs (AMD EPYC), summing to 2.8 min.", "r²SCAN relaxation (4 atoms, 686 k-points, spin-polarised, 7 steps): 13 s on 4 vCPUs (AMD EPYC).", "r²SCAN relaxation, 5 runs (spin-polarised): from 13 s (8 atoms, 384 k-points, 9 steps) to 19 s (4 atoms, 3,920 k-points, 6 steps) on 16 vCPUs (AMD EPYC), summing to 71 s.", "r²SCAN single point with band energies (8 atoms, 810 k-points, bands at 175 k-points, spin-polarised): 11 s on 16 vCPUs (AMD EPYC).", "Together these used 35 vCPU-minutes."]}}